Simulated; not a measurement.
{"formula": "NiF3", "space_group": "R-3", "property": "electronic permittivity and Born charges", "method": {"name": "HSE06 perturbation theory, with the ions held, on the structure from r²SCAN+U (U = 2.4 eV on Ni), in its magnetic order", "program": "dft", "known_error": "In our tests of HSE06 on 15 magnetic insulators, beside four in which it gave no value or didn't finish, the electronic permittivity was typically 6% from the measured one, and no crystal's mean error was much over 10%, except in two compounds of Eu, whose values were 20 and 51% too high."}, "notes": ["The indices and the reflectance, at normal incidence, hold well below the gap and above the vibrations, and the polarisability is by Clausius and Mossotti's relation. A single permittivity is a mean over directions, and the single index and the reflectance follow from the mean electronic permittivity. The principal indices are listed lowest first, and the birefringence is their spread.", "Tensors have x along a and y in the plane of a and b, and a Born tensor is that of the atom at its site's listed position, with a row for each direction of the field. An element's sites are numbered in the structure's order.", "The structure's stability wasn't tested in HSE06.", "The remaining notes are on the crystal's structure and ground state.", "In our tests on five chlorides and bromides, the gap in r²SCAN with a U was up to 1.5 eV too narrow. We have tested no fluoride, whose gap may be several eV too narrow.", "r²SCAN+U can choose the wrong magnetic order, or give one to a crystal that really has none."], "caution": "Some of these results are doubtful; see the notes after them.", "values": {"electronic_permittivity": 4.0, "refractive_index": 2.0, "principal_refractive_indices": [1.975, 1.975, 2.048], "birefringence": 0.073, "reflectance_below_the_gap": 0.111, "electronic_polarisability_Å3_per_formula_unit": 5.11, "electronic_permittivity_tensor": [[3.9, 0, 0], [0, 3.9, 0], [0, 0, 4.19]], "born_charges_e": [{"site": "Ni1", "mean": 2.41, "tensor": [[2.29, -0.5, 0], [0.5, 2.29, 0], [0, 0, 2.64]]}, {"site": "Ni2", "mean": 2.99, "tensor": [[2.95, 0.5, 0], [-0.5, 2.95, 0], [0, 0, 3.07]]}, {"site": "F", "mean": -0.9, "tensor": [[-0.93, -0.48, 0.61], [-0.48, -0.82, 0.52], [0.58, 0.53, -0.95]]}]}, "structure": {"cell": {"a": 4.778, "c": 13.001}, "sites": [["Ni", "3a", 0, 0, 0], ["Ni", "3b", 0, 0, 0.5], ["F", "18f", 0.0212, 0.3687, 0.2462]], "relaxed_in": "r²SCAN+U (U = 2.4 eV on Ni)", "starting_structure": "a calculated one from the Materials Project"}, "ground_state": {"method": "r²SCAN+U", "program": "dft", "energy_above_hull_meV_per_atom": 0, "magnetic_order": "ferromagnetic"}, "notes_on_the_results": {"notes": ["Where the gap without exact exchange is narrow or closed, as it is here, HSE06's electronic permittivity can be far off."]}, "run_times": {"this_property": ["HSE06 single point (8 atoms, 4×4×4 k-mesh, spin-polarised): 29 s on 16 vCPUs (Intel Xeon).", "HSE06 DFPT permittivity and Born charges with their ground state (8 atoms, 4×4×4 k-mesh, 4×4×4 k-mesh for the field's response in a reduced basis, 3×3×3 k-mesh for the exact exchange in that response, spin-polarised): 8.4 min on 16 vCPUs (AMD EPYC).", "Together these used 2.4 vCPU-hours."]}}